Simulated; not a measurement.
{"material": "amorphous Hf₃₉Al₃₄Si₂₇ oxide", "nominal_atomic_percent": {"Al": 12.01, "Hf": 13.78, "O": 64.66, "Si": 9.54}, "how_its_cells_were_made": "The learned potential PET-MAD-S 1.6 cooled 6 melts of about 100 atoms (starting temperature 4100 to 4500 K) at 91 to 99 K/ps, with its pressure corrected to DFT's, to 45% of their starting temperature, and then to 300 K in a few ps. VASP, in r²SCAN+rVV10 without spin, then relaxed each glass's atoms and volume at 0 K. Springs kept the hot anions from pairing. So fast a quench leaves more disorder than a real glass has, and the composition may really crystallise or unmix.", "cell": "Number 3 of 6. One cell's values scatter about the glass's.", "atoms_in_the_cell": {"Al": 12, "Hf": 14, "O": 66, "Si": 10}, "structure": {"method": "A learned potential's quench, last relaxed in r²SCAN+rVV10 by our DFT code.", "cubic_cell_side_angstrom": 10.748, "positions_angstrom": {"Al": [[8.69, 4.33, 10.48], [9.65, 2.97, 5.56], [1.15, 0.43, 5.81], [1.74, 3.1, 6.03], [7.42, 2.1, 7.4], [6.59, 7.12, 8.14], [9.15, 7.11, 9.57], [6.54, 6.41, 0.47], [8.71, 0.06, 6.08], [5.61, 4.26, 7.73], [3.89, 7.37, 6.96], [4.42, 1.66, 5.52]], "Hf": [[1.06, 8.5, 0.59], [4.99, 6.81, 3.05], [5.65, 9.81, 5.95], [2.95, 5.62, 0.8], [8.92, 5.51, 7.13], [0.89, 8.31, 7.9], [3.42, 10.51, 2.83], [1.02, 5.93, 5.1], [0.09, 9.49, 3.53], [5.49, 3.03, 10.52], [4.62, 8.71, 10.7], [8.01, 8.45, 1.92], [2.94, 3.43, 2.85], [8.53, 5.1, 3.48]], "O": [[6.6, 1.98, 1.02], [7.2, 3.8, 4.12], [5.47, 3.27, 6.19], [5.33, 5.52, 4.55], [4.8, 0.21, 4.48], [6.32, 8.22, 4.29], [3.91, 3.65, 1.01], [6.97, 4.7, 10.74], [2.67, 1.54, 2.72], [0.07, 0.73, 3.32], [8.85, 0.99, 7.87], [8.26, 6.44, 5.22], [10.04, 8.88, 1.62], [5.2, 1.25, 9.74], [8.82, 1.4, 4.81], [9.8, 3.3, 3.74], [1.14, 7.85, 4.27], [4.61, 2.94, 4.03], [1.68, 9.59, 2.13], [5.6, 7.99, 7.03], [4.26, 5.67, 7.55], [3.71, 8.39, 3.49], [6.61, 3.03, 8.61], [1.99, 10.04, 4.62], [1.67, 9.7, 9.84], [4.94, 5.99, 1.14], [9.36, 5.39, 9.19], [2.83, 6.84, 5.54], [7.31, 6.32, 2.51], [2.99, 7.69, 0.45], [0.19, 1.04, 9.48], [8.32, 7.45, 8.08], [1.25, 10.36, 7.46], [6.87, 5.48, 7.52], [0.31, 2.06, 6.12], [9.12, 2.81, 9.86], [6.97, 0.7, 6.36], [8.45, 0.4, 10.43], [6.03, 8.12, 1.4], [10.27, 4.66, 5.82], [10.55, 5.79, 3.35], [4.66, 0.65, 7.07], [5.87, 7.23, 9.72], [10.33, 10.14, 5.58], [7.48, 10.33, 1.95], [4.26, 3.71, 8.85], [8.91, 1.75, 1.93], [8.41, 3.44, 6.73], [7.82, 9.2, 6.02], [2.79, 1.17, 8.87], [9.44, 4.78, 1.35], [4.44, 9.69, 8.98], [2.59, 7.63, 8.13], [0.06, 6.88, 6.76], [2.4, 5.33, 9.66], [3.22, 5.7, 2.87], [8.92, 8.46, 3.79], [8.21, 7.26, 0.25], [4.32, 10.22, 1.16], [3.68, 8.97, 6.02], [0.85, 6.49, 1.03], [1.36, 4.17, 1.69], [1.88, 4.1, 4.58], [2.67, 1.66, 5.75], [10.64, 7.96, 9.59], [2.04, 4.24, 7.27]], "Si": [[7.78, 0.92, 1.11], [1.48, 0.27, 8.96], [4.3, 0.52, 8.67], [5.7, 3.98, 4.68], [9.57, 1.73, 3.36], [0.18, 5.26, 1.83], [3.1, 4.77, 8.36], [7.82, 8.0, 4.91], [9.35, 1.31, 9.42], [2.68, 8.41, 4.79]]}}, "density": {"method": "The volume that VASP's r²SCAN+rVV10 gave after the learned potential's quench.", "known_error": "It was 4% from the measured density (root mean square) in 45 oxide glasses and dense films.", "g_per_cm3": 5.56}, "thermal_conductivity": {"method": "Calculated by the harmonic theory of Allen and Feldman, in r²SCAN+rVV10 without spin, by our plane-wave PAW DFT code. That relaxed the cell's atoms again at its volume, to 0.003 eV/Å, and found its force constants by perturbation theory, at 500 eV and Γ. They were interpolated to 4×4×4 wavevectors, with the long-ranged forces of the Born charges. A mode's diffusivity sums its couplings to the others by the heat flux, and we gave that sum's delta function a Gaussian's standard deviation of 1.3 meV, which is four spacings of the lower half of the modes. The modes have Bose–Einstein statistics, and the structure is frozen at every temperature. Anharmonicity, the long free paths of sound waves, any electrons' heat and a film's interfaces are left out.", "known_error": "It usually reads low, and it failed its check on films. For about 55 bulk oxide glasses at room temperature, it gave a median 0.8 of the measured value, and 0.65 to 1.1 for eight in ten. About a quarter of those were measured as diffusivities, which we multiplied by our own heat capacities. For 19 oxide and nitride films the median was 0.8 too, but that range was 0.5 to 1.6, and it predicted the changes between one laboratory's films no better than assuming none. In–Zn and In–Ga–Zn oxides read 0.45 to 0.75, and no oxide of Hf or Zr could be checked. Other temperatures are nearly unchecked, and the cold values can be much lower still, as Si₃N₄'s was at 100 K.", "at_300_k_w_per_m_k": 0.765, "along_x_y_and_z_at_300_k_w_per_m_k": [0.813, 0.747, 0.734], "by_temperature_w_per_m_k": {"100 K": 0.353, "150 K": 0.501, "200 K": 0.615, "250 K": 0.701, "300 K": 0.765, "400 K": 0.85, "500 K": 0.9, "600 K": 0.932}}, "dielectric_response": {"method": "Perturbation theory in r²SCAN+rVV10 by our DFT code, on a shifted 2×2×2 mesh, with the ions' part from the harmonic modes at Γ. One soft mode can dominate that part in a cell.", "known_error": "These weren't themselves checked against measurements. In 356 oxide cells both constants were a median 2% above those of a method in VASP, whose static constant erred by about 25% against measured oxides. That one was 1.6 to 1.8 times too high for five of nine films with much La or Zr, and only 0.4 to 0.6 of the four highest measured constants, those of Nb₂O₅, SrTa₂O₆, LaLuO₃ and a bismuth borate.", "electronic_dielectric_constant": 3.24, "static_dielectric_constant": 10.0, "mean_born_charges_e": {"Al": 2.91, "Hf": 4.68, "O": -2.04, "Si": 3.39}}, "run_times": ["r²SCAN+rVV10 relaxation, perturbation theory with a field and Allen–Feldman sums in our DFT code (102 atoms): 564 s on 16 vCPUs (AMD EPYC)."]}